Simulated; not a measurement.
{"formula": "BaGe2O5", "space_group": "Cmce", "property": "vacancy", "of": {"defect": "Ba vacancy", "charge": 0}, "method": {"name": "r²SCAN supercell, relaxed in a fixed cell", "program": "dft", "known_error": "In 25 pure metals the vacancy's energy was 0.3 eV from the measured one on average and up to 1.1 eV off, and five vacancies other than O's in compounds with a gap were 0.2 to 1.1 eV too low; no alloy or metallic compound was checked, and of magnetic compounds only two oxides, whose O vacancies were 0.3 and 0.9 eV too high."}, "notes": ["It is in a supercell of 128 atoms that repeats every 11.1 Å.", "In the compound the chemical potential of Ba is at most its element's, and wherever it is lower, the vacancy costs less by as much.", "Only the neutral defect was calculated, though in a crystal with a gap a charged one may cost less.", "The remaining notes are on the crystal's structure and ground state.", "The measured crystal that matches it was made under high pressure, and may be only metastable at normal pressure.", "The gap in r²SCAN is typically 20 to 30% too narrow, by our tests."], "caution": "Some of these results are doubtful; see the notes after them.", "structure": {"cell": {"a": 5.546, "b": 9.874, "c": 14.359}, "sites": [["Ba", "8f", 0, 0.1629, 0.0806], ["Ge", "8f", 0, -0.0041, 0.359], ["Ge", "8f", 0, 0.1721, 0.8176], ["O", "8e", 0.25, 0.2536, 0.25], ["O", "8f", 0, -0.0055, 0.2386], ["O", "8f", 0, 0.1676, 0.3989], ["O", "16g", 0.2437, 0.0903, 0.9063]], "relaxed_in": "r²SCAN", "starting_structure": "a measured one from the Crystallography Open Database"}, "values": {"formation_energy_with_its_atom_put_in_its_element_eV": 9.76, "the_same_with_no_atom_moved_eV": 10.85, "element_as": "bcc Ba (space group Im-3m)", "change_of_net_moment_muB": null}, "ground_state": {"method": "r²SCAN", "program": "dft", "energy_above_hull_meV_per_atom": 29, "magnetic_order": "none"}, "notes_on_the_results": {"notes": ["Relaxing moves the nearest atoms: 12 O by up to 0.12 Å outwards; 2 Ge by 0.10 Å inwards.", "It has no moment. A state with 0.8 μB lies 0.05 eV lower in this cell. It was set aside, since it lies higher once each has its estimated correction for band filling. That estimate is rough for such a vacancy, so its moment is unsure. The crystal's gap in r²SCAN is 2.77 eV, and the vacancy leaves 2.0 holes in the valence band or near it. Electrons or holes crowd the band of so small a cell, and an estimate of that, 0.27 eV, has been taken off the energy. Even so, the vacancy's energy can lie 0.5 eV from a lone one's.", "Many real oxides, nitrides and halides trap a hole on one or two anions beside a cation's vacancy, and a functional without exact exchange tends to spread it. So such a vacancy's empty levels may lie much deeper in the gap, and nothing here shows that it is a shallow acceptor.", "A learned potential (PET-OMat) gave DFT its first guess, and found no other low minimum by pushing the atoms around this vacancy. Four further starting structures for DFT had a new bond between two of the vacancy's anions. Those gave no clearly lower form. Also relaxed: the same site from a starting structure with bonded anions, 0.97 eV higher (its largest move is O's 1.36 Å and its shortest new contact is O–O at 1.49 Å); the same site from a starting structure with bonded anions, 1.81 eV higher (its largest move is O's 1.63 Å and its shortest new contact is O–O at 1.47 Å)."]}, "run_times": {"this_property": ["The learned potential PET-OMat, relaxations of a supercell with a vacancy (127 atoms, 1 defect position): 63 s on 16 vCPUs (AMD EPYC).", "r²SCAN relaxation in a fixed cell, 9 runs (4 k-points): from 47 s (128 atoms, 7 steps) to 2.7 min (127 atoms, spin-polarised, 6 steps) on 16 vCPUs (AMD EPYC), summing to 15 min.", "r²SCAN single point, 12 runs (127 atoms): from 40 s (4 k-points) to 99 s (16 k-points) on 16 vCPUs (AMD EPYC), summing to 15 min.", "r²SCAN single point, 2 runs (32 atoms): 15 s (16 k-points) and 31 s (64 k-points) on 4 vCPUs (AMD EPYC).", "Together these used 8.4 vCPU-hours.", "Its runs, timed or not, include those on the perfect crystal, but not any shared ones behind its element's energy."]}}